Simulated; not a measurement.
{"formula": "Y2MnCrO6", "space_group": "P2_1/c", "property": "relaxed structure and formation energy", "method": {"name": "r²SCAN+U (U = 1.7 eV on Mn and 1 eV on Cr)", "program": "dft", "known_error": "On oxides and halides with a U in our tests, it missed measured formation enthalpies by 0.03 eV per atom and volumes by 1% on average. Its competing phases and elements may have used one too. Put on one zero, their energies agreed within 0.13 meV per atom in nine of ten, but about one magnetic run in fifty ended in another state."}, "notes": ["A learned potential took the relaxation's first steps, and DFT finished it. No distortion of lower symmetry was looked for, except any that an order of spins or orbitals brings, so the crystal may be unstable against one.", "The hull is built from a list of measured and predicted phases of these elements, in the same method. Most of those were relaxed by a learned potential and then loosely by DFT, which in a few left the potential's cell as it was.", "The energies of the metals with a U, and of O₂, F₂ and Cl₂, each have a shift that is fitted to measured formation enthalpies.", "A label such as O1 counts that element's sites, in the structure's order.", "The formation energy is relative to hcp Y (ferromagnetic in r²SCAN, unlike the real metal; the moments lower that metal by about 40 meV per Y atom), Mn's fitted energy, Cr's fitted energy and O₂'s fitted energy.", "The relaxed crystal is itself among the listed phases, one from the Materials Project.", "Its gap is called direct or indirect in the zone of the magnetic cell, which is twice as large as the crystal's primitive cell and folds its bands.", "In our tests on oxides, the gap in r²SCAN with a U missed measured ones by 0.5 eV on average, and was about as often too wide as too narrow.", "r²SCAN+U can choose the wrong magnetic order, or give one to a crystal that really has none."], "caution": "Some of these results are doubtful; see the notes after them.", "structure": {"cell": {"a": 7.511, "b": 5.257, "c": 5.641, "beta": 90.42}, "sites": [["Y", "4e", 0.2503, 0.0184, 0.4263], ["Mn", "2a", 0, 0, 0], ["Cr", "2b", 0.5, 0, 0], ["O", "4e", 0.0549, 0.203, 0.6792], ["O", "4e", 0.2506, 0.6108, 0.5373], ["O", "4e", 0.4448, 0.193, 0.698]], "relaxed_in": "r²SCAN+U (U = 1.7 eV on Mn and 1 eV on Cr)", "before_relaxation": {"source": "a calculated one from the Materials Project", "space_group": "P2_1/c", "cell": {"a": 7.624, "b": 5.335, "c": 5.716, "beta": 90.44}, "sites": [["Y", "4e", 0.2498, 0.019, 0.4267], ["Mn", "2a", 0, 0, 0], ["Cr", "2b", 0.5, 0, 0], ["O", "4e", 0.0567, 0.2036, 0.6796], ["O", "4e", 0.2504, 0.6152, 0.541], ["O", "4e", 0.4421, 0.1923, 0.697]]}}, "values": {"formation_energy_eV_per_atom": -3.127, "energy_above_hull_meV_per_atom": 9, "band_gap_eV": 1.33, "gap_is_direct": false, "least_direct_gap_eV": 1.35, "density_g_per_cm3": 5.68, "volume_Å3_per_atom": 11.14, "magnetic_order": "antiferromagnetic", "kind_of_order_is_decided_in_this_method": true, "net_moment_μB_per_formula_unit": 0.0, "dimensions_of_bonding": 3, "is_polar": false, "nearest_neighbours_Å": {"Mn–O": 1.9, "Cr–O": 1.97, "Y–O": 2.23}, "neighbours": {"Y": "8 O at 2.23 to 2.64 Å [1 more O at 3.18 Å]", "Mn": "6 O (2 at 1.90, 2 at 1.98 and 2 at 2.14 Å) [MnO₆ octahedron, uneven bonds]", "Cr": "6 O (2 at 1.97, 2 at 2.01 and 2 at 2.02 Å) [CrO₆ octahedron]", "O1": "2 Mn at 1.90 and 2.14 Å and 3 Y (1 at 2.27, 1 at 2.49 and 1 at 2.64 Å)", "O2": "1 Cr at 1.97 Å, 1 Mn at 1.98 Å (Cr–O–Mn 143°) and 2 Y at 2.23 and 2.30 Å", "O3": "2 Cr at 2.01 and 2.02 Å (146° apart) and 3 Y (1 at 2.30, 1 at 2.47 and 1 at 2.64 Å)"}, "shortest_distances_of_other_pairs_Å": {"Y–Mn": 3.04, "Y–Cr": 3.06, "Y–Y": 3.73, "Mn–Cr": 3.76, "Mn–Mn": 3.86, "Cr–Cr": 3.86}, "lowest_mixture_of_other_formulas": [{"formula": "YCrO3", "space_group": "Pnma", "share_of_atoms": 0.5, "formation_energy_eV_per_atom": -3.226, "structure_is_from": "the Materials Project"}, {"formula": "YMnO3", "space_group": "P6_3cm", "share_of_atoms": 0.5, "formation_energy_eV_per_atom": -3.046, "structure_is_from": "the Materials Project"}], "energy_above_that_mixture_meV_per_atom": 9}, "notes_on_the_results": {"notes": ["Through its 8 O, Y shares faces with 1 Mn and 1 Cr, edges with 4 Y, 2 Mn and 2 Cr, and corners with 6 Y, 1 Mn and 1 Cr. Through its 6 O, Mn shares faces with 2 Y, edges with 4 Y, and corners with 2 Y, 4 Mn (Mn–O–Mn 145°) and 2 Cr. Through its 6 O, Cr shares faces with 2 Y, edges with 4 Y, and corners with 2 Y, 2 Mn and 4 Cr (Cr–O–Cr 146°).", "Another structure of this formula, one from the Materials Project in space group P2_1/c too but with its atoms arranged differently, lies 17 meV per atom above the crystal.", "Occupations of the d shells' natural orbitals, out of 1 for each spin, with U = 1 eV on Cr and 1.7 eV on Mn: Mn, majority 1.00 × 2, 0.99, 0.95, 0.50 and minority 0.24, 0.15, 0.09, 0.08, 0.06; Cr, majority 0.98 × 3, 0.31, 0.29 and minority 0.24, 0.23, 0.11, 0.10, 0.09.", "The electrons with a U may settle in several states, and this is the lowest that a search found in this cell."]}, "run_times": {"relaxation_and_ground_state": ["r²SCAN+U single point, 8 runs (spin-polarised): from 14 s (20 atoms, 48 k-points, light settings) to 34 s (40 atoms, 12 k-points, light settings) on 4 vCPUs (AMD EPYC), summing to 3.0 min.", "r²SCAN+U single point, 22 runs (spin-polarised): from 9 s (20 atoms, 48 k-points, light settings) to 59 s (40 atoms, 96 k-points) on 16 vCPUs, summing to 8.8 min.", "r²SCAN+U search for the lowest filling of the orbitals, 2 runs (spin-polarised, light settings): 36 s (20 atoms, 12 k-points) and 39 s (40 atoms, 9 k-points) on 4 vCPUs (AMD EPYC).", "r²SCAN+U relaxation, 4 runs (spin-polarised): from 14 s (20 atoms, 48 k-points, 6 steps) to 40 s (20 atoms, 192 k-points, 5 steps) on 16 vCPUs, summing to 2.0 min.", "r²SCAN+U single point with band energies, 2 runs (40 atoms, 96 k-points, spin-polarised): 98 s (bands at 33 k-points) and 1.7 min (bands at 57 k-points) on 16 vCPUs (AMD EPYC).", "Together these used 4.0 vCPU-hours."]}}